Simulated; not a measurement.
{"formula": "CrSiAsO", "space_group": "Pmc2_1", "property": "magnetic moments under pressure", "method": {"name": "r²SCAN, from cells of slightly less and more volume with the shape and atoms relaxed, at 0 K", "program": "dft", "known_error": "In our tests of r²SCAN on three strongly magnetic metals, the net moment's fall with pressure was within 12% of the measured one in two of them, but three times too small in YFe₂, and in 29 crystals whose d ln m/d ln V was 1 or more, another meta-GGA found no magnetic order in half, and typically differed by a factor of two in the rest."}, "notes": ["The remaining notes are on the crystal's structure and ground state.", "The crystal's relaxation began in space group Pmc2_1 with 8 atoms in the primitive cell, and didn't keep that symmetry.", "r²SCAN can give a metal moments that are too large, or that the real one lacks, and can choose the wrong order."], "caution": "Some of these results are doubtful; see the notes after them.", "structure": {"cell": {"a": 7.86, "b": 5.767, "c": 5.637}, "sites": [["Cr", "4c", 0.2323, 0.1243, 0.8027], ["Si", "2a", 0, 0.4037, 0.7438], ["Si", "2b", 0.5, 0.2901, 0.3941], ["As", "2a", 0, 0.1874, 0.1454], ["As", "2b", 0.5, 0.3207, 0.9802], ["O", "4c", 0.3316, 0.149, 0.4821]], "relaxed_in": "r²SCAN", "starting_structure": "a calculated one from the Open Quantum Materials Database"}, "values": {"hydrostatic_bulk_modulus_GPa": 90.3}, "ground_state": {"method": "r²SCAN", "program": "dft", "energy_above_hull_meV_per_atom": 439, "magnetic_order": "antiferromagnetic"}, "notes_on_the_results": {"notes": ["With 2% less and more volume (steps of 0.02 in ln V), and the shape and atoms relaxed, in the same magnetic order, the pressure changes by +1.89 and −1.72 GPa, which is a bulk modulus of 90.3 GPa. Each 1% of volume changes a by 0.43%, b by 0.25% and c by 0.31%.", "The integral of the spin density's size, which is 0.87 μB per atom, changes by −1.08% when squeezed and by +1.10% when stretched, so d ln m/d ln V is 0.55.", "Its elastic constants didn't settle whether the structure is mechanically stable, and these results are for it with its symmetry kept.", "The remaining notes are on the crystal's structure and ground state.", "Another structure of this formula, one from OQMD in space group Pmc2_1 too but with its atoms arranged differently, lies 15 meV per atom below the crystal.", "Against the structure on which the magnetic orders were first compared, the lowest one's relaxation strains the crystal by up to 4.0% and shifts atoms by up to 1.45 Å.", "The ground state's bands, in r²SCAN, touch or overlap only slightly, and that functional can close a real gap."]}, "run_times": {"this_property": ["r²SCAN relaxation in a fixed cell, 6 runs (32 atoms, 196 k-points, spin-polarised): from 3.5 min (3 steps) to 11 min (7 steps) on 16 vCPUs (Intel Xeon), summing to 47 min."]}}